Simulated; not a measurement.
{"fragment": "MoOCl4", "formula": "MoOCl4", "covered_by": "H*, 20 in the cell, or 14.8 a nm²", "face": "Mo₃Si(110)", "about": "Part of a network of reactions for the thermal atomic layer deposition of Mo3Si on itself. The slab was cut from the crystal at rev-vdW-DF2's lattice (a = 4.891 Å), and is 6.7 Å thick, with its lowest 44% of atoms held and Si outermost. In rev-vdW-DF2 it had the lowest surface energy of 15 endings of 5 low-index faces that aren't polar, each in its smallest cell, at chemical potentials midway between those of the film's equilibria with its two neighbouring solids. In rev-vdW-DF2's tests of this slab with Cl, CO and an adatom, a finer k-mesh than the energies' moved an energy of adsorption by up to 0.008 eV (0.5%), a wider cell (where the site was the same) by 0.005 eV (0.3%), and more held layers by 0.05 eV (3.1%), where the percentages are of those energies' mean size.", "method": "Plane-wave PAW DFT in our DFT code. rev-vdW-DF2 made the structures and vibrations, from starts that learned potentials proposed, and r²SCAN+rVV10, optB88-vdW and RPBE are single points on those structures. optB88-vdW is close kin to rev-vdW-DF2, so their agreement shows little. RPBE has no dispersion, so it binds large fragments too weakly, to the slab and to each other. A star marks what is adsorbed. Energies are electronic, with no zero-point energy unless they say so. PET-MAD ran with D3 dispersion. The slab is Mo48Si24, with its lowest 32 atoms held, in a cell of 1.35 nm² by 25 Å, with a dipole correction. Its k-mesh is 2×2 shifted for structures and 3×3 shifted for energies, which are extrapolated from a Gaussian smearing of 0.2 eV. Each energy had a search for lower electronic states. rev-vdW-DF2's also tested for a magnet, and the other methods have spin only where it found one. In a bond or a structure the slab's atoms are marked (s) and the layer's (l), and z is from the slab's highest atom under the layer alone. Atoms count as bonded within 1.22 times the sum of their covalent radii plus 0.1 Å, and hollows of different stacking aren't told apart. Wavenumbers are with the slab held still, so by the reduced mass the stretch of a bond to one of its atoms is too low, by up to about half where that atom is much the lighter. The layer is held still too, so the stretch of a heavy atom's bond to one of its light atoms can be several times too low. The layer's copies are spectators, and whatever the equation names is added to them. Every structure has that same count, which stay whole on the slab but are arranged anew, and its energy is taken against the layer alone, as its own search arranged it, which needn't be the lowest way. What is added can squeeze the spectators into the rest of a small cell, which can cost more than on a wide face at this coverage. Only a metal atom that is added, bare or in a complex, may bond to spectators, and not if one of its ligands is their like. Any other bond to one counts as another species, and so as another step. Whether such a layer would form, or last at a process's temperature, isn't tested here.", "the_layer_alone_in_rev-vdW-DF2": {"copies_by_their_bonds": {"H to 1 Mo": 8, "H to 3 Mo": 7, "H to 1 Si": 4, "H to 1 Mo and 1 Si": 1}}, "known_errors": ["Against 9 binding energies of H, O and small molecules on Ru, Rh and Ir, derived from measurements, the mean absolute error was 0.33 eV (29% of the mean size) in rev-vdW-DF2, 0.49 (43%) in r²SCAN+rVV10, 0.33 (29%) in optB88-vdW and 0.29 (25%) in RPBE. In rev-vdW-DF2, all of them were too strong. RPBE's error is mostly that of NH₃ and two alkanes, which it binds too weakly or not at all. In rev-vdW-DF2, 7 differences between them of over 0.2 eV (0.61 on average) were 25% off, and 100% had the right sign. So rev-vdW-DF2 missed our pass mark (0.2 eV and 25%, with differences under 50% off and 85% right in sign). Trends between faces are barely tested. No measured case had a halogen, a precursor or a large ligand, or was on Mo or a compound.", "In all 26 whole reactions that were checked against tabulated enthalpies (of metal halides, carbonyls and RuO₄), all four methods put the way from the gaseous precursor to the film too far uphill, by a mean 1.6 to 1.9 eV a molecule (47% to 57% of the mean size). Their spread doesn't show this error, and how it's shared among the steps is unknown.", "That check is of clean faces. Among spectators only two values were checked, water's binding among O on Ru and CO's barrier to burning among O on Rh (with 0.44 of a layer, against the measured 0.5), and the mean absolute error was 0.18 eV (20% of the mean size) in rev-vdW-DF2, 0.33 (37%) in r²SCAN+rVV10, 0.18 (21%) in optB88-vdW and 0.27 (30%) in RPBE. These are too few for a pass.", "A lower arrangement may exist. A fragment that is no step's reactant has seldom had such a start.", "Of 161 random states and tops on covered faces, a search twice as long from another seed found one lower by over 0.1 eV for 29 (18%), by 1.12 eV at most, and only a higher one for 25. It found one for 1 of the 2 that had none.", "In 14 random cases with no spin in the narrower cells, VASP's r²SCAN+rVV10 gave the saddles' heights over their two ends within 0.008 eV of this program's on average (1.0% of their mean size), and 0.04 eV at worst."], "search": "The learned potential PET-MAD relaxed 56 starts, and then 48 changes to the lowest. The starts brought the free molecule down onto the layer or into a hole in it, or took its poses from the clean face, so a lower form may lie behind a barrier. Some were set aside, as it broke up (6 starts). Another learned potential relaxed the lowest again. DFT relaxed 6 of the proposed structures. The given state is from one that was taken from the path of a step.", "reaction": "MoOCl4(g) → MoOCl4*", "its_energy_eV": {"covered": {"rev-vdW-DF2": -2.96, "r²SCAN+rVV10": -3.56, "optB88-vdW": -2.87, "RPBE": -1.09, "range": "2.47 eV, 94% of their mean size (0.69 eV without RPBE)", "signs": "agree"}, "clean": {"rev-vdW-DF2": -3.48, "r²SCAN+rVV10": -3.67, "optB88-vdW": -3.5, "RPBE": -1.64}}, "rise_from_the_clean_face_eV": {"rev-vdW-DF2": 0.52, "r²SCAN+rVV10": 0.12, "optB88-vdW": 0.62, "RPBE": 0.55, "range": "0.50 eV, 110% of their mean size (0.50 eV without RPBE)", "signs": "agree"}, "in_rev-vdW-DF2": {"bonded": "Mo to 2 Mo and 2 Si; Cl to 1 Mo (×2); Cl to 1 Si; O to 1 Mo and 1 Si", "bonded_on_the_clean_face": "Mo to 2 Mo and 1 Si; Cl to 1 Mo (×2); Cl to 1 Si; O to 1 Mo and 1 Si", "bonds_to_the_slab_Å": {"Mo1–Si(s)": [2.5, 3.08], "Mo1–Mo(s)": [2.53, 3.22], "Cl3–Mo(s)": [2.52], "Cl4–Mo(s)": [2.61], "Cl5–Si(s)": [2.19], "O6–Si(s)": [1.67], "O6–Mo(s)": [2.17]}, "own_bonds_Å": {"Mo1–Cl2": 2.35, "Mo1–Cl3": 2.57, "Mo1–Cl4": 2.46, "Mo1–Cl5": 2.62, "Mo1–O6": 2.16}, "bader_charge_e": -2.25, "bader_charges_e": {"Mo1": 1.28, "Cl2": -0.49, "Cl3": -0.51, "Cl4": -0.54, "Cl5": -0.64, "O6": -1.35}, "work_function_eV": {"the_layer_alone": 5.22, "with_it": 5.54}, "to_the_nearest_spectators_Å": ["O6–H(l) 2.66", "Cl4–H(l) 2.77", "Cl4–H(l) 2.83"], "structure_Å": "Mo1 0.00 0.00 1.42; Cl2 -0.17 0.70 3.66; Cl3 -2.54 0.29 1.61; Cl4 0.77 -2.31 1.82; Cl5 2.52 0.50 1.94; O6 -0.30 2.05 0.80; Mo(s) 1.10 -2.10 -0.76; Mo(s) 0.32 0.88 -0.92; Si(s) -1.23 -1.26 -0.35; Si(s) 2.63 -0.05 -0.18; Mo(s) -2.94 0.59 -0.86; Si(s) -1.39 2.77 -0.24; H(l) -2.51 3.52 0.84; H(l) 0.06 -3.76 -0.43; H(l) 2.40 -4.54 1.26"}, "doubts": ["Some of these results are doubtful; see the notes after them."], "notes_on_the_results": {"doubts": ["On PET-MAD 6 of 56 starts of MoOCl4* broke up, so it may split where it reaches the slab, as most of those starts put it in a ready hole in the layer. Its state is only the lowest that stayed whole."]}, "run_times": ["a search for a fragment's layers with the learned potential PET-MAD (104 atoms): 1,509 s on 16 vCPUs (AMD EPYC).", "anneals by molecular dynamics, and relaxations with a learned potential, and not DFT (92 atoms): 93 s on one shared H100.", "relaxations with a learned potential, and not DFT, 2 runs (92 to 98 atoms): 1 to 2 s each on one shared H100.", "rev-vdW-DF2 relaxation of a slab in our DFT code, 11 runs (92 to 98 atoms): 101 to 629 s each on 16 vCPUs (AMD EPYC, Intel Xeon).", "rev-vdW-DF2 single point on a slab in our DFT code, with a search for lower electronic states, 7 runs (92 to 98 atoms): 22 to 1,956 s each on 16 vCPUs (AMD EPYC, Intel Xeon).", "a search for a fragment's poses with the learned potential PET-MAD (78 atoms): 909 s on 16 vCPUs (AMD EPYC).", "a search for a fragment's poses among spectators with the learned potential PET-MAD (98 atoms): 905 s on 16 vCPUs (Intel Xeon).", "r²SCAN+rVV10 single point on a slab in our DFT code, with a search for lower electronic states, 4 runs (92 to 98 atoms): 224 to 921 s each on 16 vCPUs (Intel Xeon).", "optB88-vdW single point on a slab in our DFT code, with a search for lower electronic states, 4 runs (92 to 98 atoms): 59 to 1,053 s each on 16 vCPUs (AMD EPYC, Intel Xeon).", "RPBE single point on a slab in our DFT code, with a search for lower electronic states, 4 runs (92 to 98 atoms): 49 to 492 s each on 16 vCPUs (AMD EPYC, Intel Xeon).", "rev-vdW-DF2 force constants of an adsorbate by finite differences in our DFT code (98 atoms): 758 s on 16 vCPUs (Intel Xeon).", "rev-vdW-DF2 relaxation with a molecule's height held in our DFT code, with the learned potential PET-MAD choosing the steps, 2 runs (98 atoms): 467 to 941 s each on 16 vCPUs (AMD EPYC, Intel Xeon)."]}